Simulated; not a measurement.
{"formula": "Sr2Cu3Ga4Al", "space_group": "P-4m2", "property": "relaxed structure and formation energy", "method": {"name": "r²SCAN", "program": "dft", "known_error": "On alloys and other crystals with few anions or none in our tests, it missed measured formation enthalpies by 0.05 eV per atom and volumes by 1.5% on average. Its competing phases and elements may have used any of our builds. Put on one zero, their energies agreed within 0.13 meV per atom in nine of ten, but about one magnetic run in fifty ended in another state."}, "notes": ["A learned potential took the relaxation's first steps, and DFT finished it. No distortion of lower symmetry was looked for, except any that an order of spins or orbitals brings, so the crystal may be unstable against one.", "The hull is built from a list of measured and predicted phases of these elements, in the same method. Most of those were relaxed by a learned potential and then loosely by DFT, which in a few left the potential's cell as it was.", "In our tests the cohesive energies of 22 transition metals missed by 0.4 eV per atom on average, and a compound carries its elements' errors in proportion.", "The states at the Fermi level are averaged over about 0.1 eV.", "A label such as Cu1 counts that element's sites, in the structure's order.", "The formation energy is relative to fcc Sr (ferromagnetic in r²SCAN, unlike the real metal; the moments lower that metal by about 8 meV per Sr atom), fcc Cu, α-Ga and fcc Al.", "Our list of phases has no other structure of this formula, so none was compared."], "values": {"formation_energy_eV_per_atom": -0.356, "energy_above_hull_meV_per_atom": 85, "cohesive_energy_eV_per_atom": 3.38, "band_gap_eV": 0.0, "states_at_fermi_level_per_eV_per_atom": 0.4, "unenhanced_sommerfeld_coefficient_mJ_per_K2_per_mol_of_atoms": 0.95, "density_g_per_cm3": 5.82, "volume_Å3_per_atom": 19.16, "magnetic_order": "none", "dimensions_of_bonding": 3, "is_polar": false, "nearest_neighbours_Å": {"Cu–Ga": 2.51, "Ga–Al": 2.57, "Sr–Ga": 3.25}, "neighbours": {"Sr": "8 Ga (4 at 3.25 and 4 at 3.37 Å), 6 Cu (4 at 3.26 and 2 at 3.44 Å) and 2 Al at 3.44 Å", "Cu1": "4 Ga at 2.57 Å, 4 Al at 3.00 Å and 4 Sr at 3.44 Å [distorted cuboctahedron]", "Cu2": "5 Ga (4 at 2.51 and 1 at 2.53 Å) and 4 Sr at 3.26 Å", "Ga1 and Ga2": "4 Cu at 2.51 Å, 4 Ga at 3.00 Å and 4 Sr at 3.37 Å [distorted cuboctahedron]", "Ga3": "3 Cu (1 at 2.53 and 2 at 2.57 Å), 2 Al at 2.57 Å and 4 Sr at 3.25 Å", "Al": "4 Ga at 2.57 Å, 4 Cu at 3.00 Å and 4 Sr at 3.44 Å [distorted cuboctahedron]"}, "lowest_mixture_of_other_formulas": [{"formula": "SrGa2", "space_group": "P6/mmm", "share_of_atoms": 0.6, "formation_energy_eV_per_atom": -0.602, "structure_is_from": "the Materials Project"}, {"formula": "Cu3Al", "space_group": "Pmmn", "share_of_atoms": 0.4, "formation_energy_eV_per_atom": -0.199, "structure_is_from": "the Materials Project"}], "energy_above_that_mixture_meV_per_atom": 85}, "structure": {"cell": {"a": 4.238, "c": 10.665}, "sites": [["Sr", "2g", 0, 0.5, 0.2546], ["Cu", "1a", 0, 0, 0], ["Cu", "2g", 0, 0.5, 0.6259], ["Ga", "1c", 0.5, 0.5, 0.5], ["Ga", "1d", 0, 0, 0.5], ["Ga", "2g", 0, 0.5, 0.8628], ["Al", "1b", 0.5, 0.5, 0]], "relaxed_in": "r²SCAN", "before_relaxation": {"source": "a calculated one from the Alexandria database", "space_group": "P-4m2", "cell": {"a": 4.279, "c": 10.764}, "sites": [["Sr", "2g", 0, 0.5, 0.2544], ["Cu", "1a", 0, 0, 0], ["Cu", "2g", 0, 0.5, 0.6272], ["Ga", "1c", 0.5, 0.5, 0.5], ["Ga", "1d", 0, 0, 0.5], ["Ga", "2g", 0, 0.5, 0.8617], ["Al", "1b", 0.5, 0.5, 0]]}}, "notes_on_the_results": {"notes": ["No lower state came from starting with parallel spins."]}, "run_times": {"relaxation_and_ground_state": ["The learned potential PET-MAD, first guess at the structure, which DFT may not use (10 atoms): 43 s on 4 vCPUs (AMD EPYC).", "r²SCAN single point, 5 runs (10 atoms): from 13 s (196 k-points, light settings) to 26 s (432 k-points) on 4 vCPUs (Intel Xeon), summing to 99 s.", "r²SCAN relaxation (10 atoms, 196 k-points, 5 steps): 26 s on 4 vCPUs (Intel Xeon).", "r²SCAN single point with band energies (10 atoms, 256 k-points, bands at 115 k-points): 10 s on 16 vCPUs (AMD EPYC).", "Together these used 14 vCPU-minutes."]}}